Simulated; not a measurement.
{"formula": "Hf3ZrO8", "space_group": "P-1", "property": "point defect", "of": {"defect": "Dy on Zr's site"}, "method": {"name": "HSE06 supercell at one k-point, with the atoms held where r²SCAN left them after a search in PBEsol, and corrected for its size, with the 4f electrons of Dy held in the core, as many as Dy³⁺ has", "program": "VASP 6.6.1, with our DFT code for the band gap and the permittivities, and pydefect 0.10.1 for the correction", "known_error": "This sort of defect wasn't checked systematically, but donors' levels deeper than 0.1 eV were 0.3 eV from measured ones on average, and anion vacancies' 0.5 eV; any level at which the 4f shell of Dy gains or loses an electron is missing, and so is any charge that needs one; it binds localised holes less deeply than our study in r²SCAN, by up to 2 eV in the widest gaps."}, "notes": ["Charges from +1 to −1 were calculated, in a supercell of 96 atoms whose images lie 10.6 Å apart. There, at one mean-value k-point, away from Γ, VASP relaxed eight defect structures with PBEsol, and then, with r²SCAN, the best at each charge that the defect held. A relaxation stops, often at its first step in the second functional, once it is predicted to gain under 4 meV more in the first or 8 meV in the second, and that gain is counted. One that runs out of steps may have up to 50 meV left. The size correction (after Kumagai and Oba) uses a static permittivity of 15 to 21 by axis.", "VASP then ran HSE06 on three of the defect's structures and on the perfect cell, with the atoms held. Those are the states that were stable in r²SCAN or might become so, and the hybrid hasn't tested any other charge. The valence-band top is the perfect cell's highest level, moved by r²SCAN's step from its k-point to the true top, and the gap of 5.5 eV is HSE06's by our DFT code. These values leave out spin–orbit coupling, which hardly changes the ground state's gap.", "The 4f electrons of Dy are held in the core, so any band edge, level or trapping that they would bring is left out.", "This Dy has no valence electron left to give once the defect's charge is −1, so at +1 the further holes are on the host's atoms, some of which may have formed a new bond. Only the nearest neighbours are listed, so longer bonds may be left out.", "The remaining notes are on the crystal's structure and ground state.", "The gap in r²SCAN is typically 20 to 30% too narrow, by our tests."], "caution": "Some of these results are doubtful; see the notes after them.", "values": {"host_band_gap_eV": 5.51, "stable_charges": [1, -1], "transition_levels": [{"charges": "+1/-1", "above_valence_band_eV": 0.79, "below_conduction_band_eV": 4.72}]}, "structure": {"cell": {"a": 5.124, "b": 5.304, "c": 10.385, "alpha": 89.94, "beta": 89.92, "gamma": 80.54}, "sites": [["Hf", "2i", 0.2232, 0.2082, 0.4791], ["Hf", "2i", 0.2236, 0.2084, 0.9794], ["Hf", "2i", 0.2244, 0.7089, 0.7712], ["Zr", "2i", 0.224, 0.7088, 0.2711], ["O", "2i", 0.0497, 0.9791, 0.1281], ["O", "2i", 0.0504, 0.4769, 0.1206], ["O", "2i", 0.0526, 0.9777, 0.6284], ["O", "2i", 0.0536, 0.4797, 0.6207], ["O", "2i", 0.4289, 0.3458, 0.8335], ["O", "2i", 0.4303, 0.342, 0.3333], ["O", "2i", 0.4306, 0.844, 0.4175], ["O", "2i", 0.4314, 0.8451, 0.9164]], "relaxed_in": "r²SCAN", "starting_structure": "an ordered model of a disordered alloy, made by putting other elements into a structure from the Materials Project or the Crystallography Open Database and relaxing it with the learned potential PET-OMat"}, "ground_state": {"method": "r²SCAN", "program": "our DFT code", "energy_above_hull_meV_per_atom": 0, "magnetic_order": "none"}, "notes_on_the_results": {"notes": ["As the Fermi level rises through the gap, the defect's charge goes from +1 to −1. (+1/−1) lies 0.79 eV above the valence-band top and 4.72 eV below the conduction-band bottom. It takes more than one electron at once (negative U), and there the charge 0 lies 0.30 eV higher.", "Counting from the valence-band top, the study from r²SCAN's energies, in the same gap, has (+1/0) unsettled at 0.58 eV; (0/−1) at 0.76 eV. That study's energy at a charge of 0 isn't plain r²SCAN's, whose self-interaction tends to spread a carrier. The trapped hole's energy is taken from its orbital, as calculated in the same structure without that carrier.", "At a charge of −1, it has 7 O at 2.17 to 2.35 Å, where Zr had 7 O at 2.05 to 2.26 Å. At a charge of +1, it has 7 O at 2.16 to 2.37 Å, where Zr had 7 O at 2.05 to 2.26 Å, and one O atom has moved 1.0 Å off its site.", "At a charge of +1, HSE06 leaves a force of 1.1 eV/Å, net of any in the perfect cell, on an atom, so that state might gain up to some tenths of an eV by relaxing. With self-interaction taken out, the study in r²SCAN traps a hole 0.76 eV from the valence-band top, at a charge of 0. Methods can differ by half an eV or more on such a carrier, even on one structure.", "HSE06 often makes so wide a gap too narrow, by a few tenths of an eV or, in the widest, by over 2 eV, so levels may lie further from one edge or both than is given, and one just inside the true gap may be missed."]}, "run_times": {"this_property": ["Our DFT code, r²SCAN single point (24 atoms, 40 k-points): 18 s on 4 vCPUs (AMD EPYC).", "Our DFT code, HSE06 single point with band energies (24 atoms, 18 k-points, bands at 2 k-points): 1.8 min on 16 vCPUs (AMD EPYC).", "Our DFT code, r²SCAN single point with band energies (24 atoms, 72 k-points, bands at 4 k-points): 12 s on 16 vCPUs (AMD EPYC).", "Our DFT code, r²SCAN DFPT Γ-point phonons, permittivity and Born charges with their ground state (24 atoms, 40 k-points, further k-points of its own for the field's response): 94 s on 16 vCPUs (AMD EPYC).", "pydefect, finite-size charge corrections, 18 runs: 2 to 5 s each on 4 vCPUs (AMD EPYC), summing to 54 s.", "Its runs, timed or not, include those on the perfect crystal, and the semilocal search for the defect's structures."]}}